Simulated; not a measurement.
{"formula": "Eu2Mg17", "space_group": "P6_3/mmc", "property": "orbital make-up of the electronic states", "method": {"name": "r²SCAN, with Löwdin's projections of the states", "program": "our DFT code", "known_error": "In our tests on 61 crystals, our DFT code and VASP agreed within 0.05 eV on a centre and 1 point on a share nine times in ten, but another choice of orbitals often changes a share by 10 to 60% of itself, and typically moves a centre by 0.1 eV, or by 0.3 for an early metal's d and 0.7 for a metal's p."}, "notes": ["Our DFT code projects the states on free atoms' orbitals, made orthogonal by Löwdin's method, and our own script averages over energy, so counts and shares are approximate.", "A shell's centre is the mean energy of the middle 80% of its filled states, over all its element's atoms, and its marks are the means around their 10% and 90% points. Its count includes its share of the bonds, so a formally empty shell has one too.", "Energies are from the Fermi level, and states are counted down to −12 eV, or −17 for Eu 5d. A shell may have gaps between its marks, so its centre is a mean and needn't be a level. Weight in a distant band can pull a mark far out, and the centre too.", "Densities of states are of both spins, and are converged to about 5%, except beside narrow peaks and in dips. Those at the Fermi level are averaged over about 0.1 eV, so beside a steep edge they take in its tail.", "The d shell of Eu is wide enough to take in part of the neighbours' states, so its weight in the filled states and at the Fermi level can be too high.", "These states are calculated without spin–orbit coupling, which would split Eu 4f.", "The remaining notes are on the crystal's structure and ground state.", "r²SCAN puts Eu's filled 4f levels too high, which narrows the gap of a compound of divalent Eu or closes it, and its volume can be 5% too small.", "r²SCAN can choose the wrong magnetic order in a metal."], "caution": "Some of these results are doubtful; see the notes after them.", "values": {"filled_shells": {"Eu 5d": {"electrons_per_atom": 2.4, "centre_eV": -1.32, "lower_mark_eV": -3.8, "upper_mark_eV": -0.2}, "Eu 4f": {"electrons_per_atom": 6.9, "centre_eV": -0.34, "lower_mark_eV": -0.4, "upper_mark_eV": -0.3}}, "states_at_the_fermi_level_per_eV_per_atom": 0.46, "mean_states_per_eV_per_atom_in_ranges_from_the_fermi_level": {"−1.5 to 0 eV": 0.96, "−0.3 to 0 eV": 0.88, "0 to 0.3 eV": 0.44, "0 to 1.5 eV": 0.41}, "shares_at_the_fermi_level_percent": {"Eu 5d": 24, "Eu 4f": 9, "the rest": 67}, "states_at_the_fermi_level_per_eV_per_atom_of_its_element": {"Eu 5d": 1.06, "Eu 4f": 0.4}}, "structure": {"cell": {"a": 10.393, "c": 10.21}, "sites": [["Eu", "2b", 0, 0, 0.25], ["Eu", "2c", "1/3", "2/3", 0.25], ["Mg", "4f", "1/3", "2/3", 0.6012], ["Mg", "6g", 0.5, 0, 0], ["Mg", "12j", 0.3651, 0.0364, 0.25], ["Mg", "12k", 0.1648, 0.3296, 0.0211]], "relaxed_in": "r²SCAN", "starting_structure": "a calculated one from the Open Quantum Materials Database"}, "ground_state": {"method": "r²SCAN", "program": "our DFT code", "energy_above_hull_meV_per_atom": 0, "magnetic_order": "ferrimagnetic"}, "notes_on_the_results": {"notes": ["Within 1.5 eV of the Fermi level the density of states, per eV and atom and averaged over about 0.1 eV, is highest (3.91) at −0.35 eV. It stays above half of that from −0.47 to −0.23 eV. Within 1.5 eV of the Fermi level it is lowest (0.29) at +0.70 eV.", "The rest of the states lies in shells that aren't named, such as most elements' outer s, or in no orbital, as between the atoms. At the Fermi level it is so large that the named shells are a poor description. Most metals' empty p shells aren't projected on, so their neighbours' counts and shares take in part of that weight.", "The remaining notes are on the crystal's structure and ground state.", "Its opposed Eu moments are equal, as in an antiferromagnet, and it counts as ferrimagnetic only because no symmetry relates their sites."]}, "run_times": {"this_property": ["Our DFT code, r²SCAN single point with density of states, 2 runs (38 atoms, 448-point k-mesh for the density of states, spin-polarised): 4.5 min (4×4×4 k-mesh) and 8.0 min (6×6×6 k-mesh) on 16 vCPUs (AMD EPYC)."]}}